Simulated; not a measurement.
{"formula": "Rb2TiBr5", "space_group": "Pmmm", "property": "band gap", "method": {"name": "HSE06, without phonons or spin–orbit coupling", "program": "dft", "known_error": "In our tests on 44 magnetic insulators of 3d metals, HSE06 missed the measured gap, mostly an edge of absorption, by 0.7 eV on average, and was usually too wide."}, "notes": ["Whether the gap is direct is judged in the zone of the magnetic cell, which is twice as large as the crystal's primitive cell and folds its bands.", "Excitations within a partly filled d shell can absorb light far below this gap.", "The remaining notes are on the crystal's structure and ground state.", "r²SCAN+U+rVV10 can choose the wrong magnetic order, or give one to a crystal that really has none.", "A U can give moments to a compound with one d electron that really has none, as it does the metal SrVO₃, and VO₂, whose ions really pair.", "With a U, an order of the d orbitals can distort a crystal far more than it really does."], "values": {"band_gap_eV": 2.6, "gap_type": "direct", "least_direct_gap_eV": 2.6, "sizes_of_the_largest_moments_within_atomic_spheres_μB": {"Ti": 0.86}}, "structure": {"cell": {"a": 5.166, "b": 7.384, "c": 7.449}, "sites": [["Rb", "1a", 0, 0, 0], ["Rb", "1g", 0, 0.5, 0.5], ["Ti", "1d", 0.5, 0, 0.5], ["Br", "1c", 0, 0, 0.5], ["Br", "4v", 0.5, 0.2449, 0.254]], "relaxed_in": "r²SCAN+U+rVV10 (U = 1.4 eV on Ti)", "starting_structure": "a calculated one, made by putting other elements into a structure from the Materials Project or the Crystallography Open Database and relaxing it with the learned potential PET-OMat"}, "ground_state": {"method": "r²SCAN+U+rVV10", "program": "dft", "energy_above_hull_meV_per_atom": 34, "band_gap_eV": 1.77, "magnetic_order": "antiferromagnetic"}, "notes_on_the_results": {"notes": ["The remaining notes are on the crystal's structure and ground state.", "The crystal's structure is within 0.1 Å of space group P4/mmm.", "The crystal's relaxation began in space group P4/mmm with 8 atoms in the primitive cell, and didn't keep that symmetry."]}, "run_times": {"this_property": ["HSE06 single point with band energies (16 atoms, 16 k-points, bands at 2 k-points, spin-polarised): 47 s on 16 vCPUs (Intel Xeon)."]}}